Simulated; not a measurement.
{"formula": "ScInS2", "space_group": "R-3m", "property": "dielectric response", "method": {"name": "r²SCAN perturbation theory, at 0 K", "program": "dft", "known_error": "In our tests against measurements, in r²SCAN, electronic permittivities over 5, in transition metals' compounds, were typically 16% too high (12 crystals), and static ones over 40 were from 6 to 130% too high, the largest worst (8, mostly measured at room temperature)."}, "notes": ["In our tests on crystals that have gaps under 1.5 eV and no Pb or Bi, the electronic permittivity was up to 40% off.", "The indices and the reflectance, at normal incidence, hold well below the gap and above the vibrations, and the polarisability is by Clausius and Mossotti's relation. A single permittivity is a mean over directions, and the single index and the reflectance follow from the mean electronic permittivity. The principal indices are listed lowest first, and the birefringence is their spread.", "Tensors have x along a and y in the plane of a and b, and a Born tensor is that of the atom at its site's listed position, with a row for each direction of the field.", "The listed frequencies are harmonic, at Γ and transverse, with each degenerate set given once. Stability away from Γ wasn't calculated."], "caution": "The crystal's structure or ground state is in some doubt; see the notes after the results.", "values": {"static_permittivity": 69.3, "electronic_permittivity": 9.53, "ionic_permittivity": 59.8, "refractive_index": 3.09, "principal_refractive_indices": [3.02, 3.02, 3.218], "birefringence": 0.198, "reflectance_below_the_gap": 0.261, "electronic_polarisability_Å3_per_formula_unit": 16.0, "static_permittivity_tensor": [[44.3, 0, 0], [0, 44.3, 0], [0, 0, 119]], "electronic_permittivity_tensor": [[9.12, 0, 0], [0, 9.12, 0], [0, 0, 10.4]], "born_charges_e": [{"site": "Sc", "mean": 3.84, "tensor": [[4.36, 0, 0], [0, 4.36, 0], [0, 0, 2.82]]}, {"site": "In", "mean": 2.66, "tensor": [[2.02, 0, 0], [0, 2.02, 0], [0, 0, 3.95]]}, {"site": "S", "mean": -3.25, "tensor": [[-3.19, 0, 0], [0, -3.19, 0], [0, 0, -3.38]]}], "infrared_active_frequencies_cm-1": [41, 52, 219, 314], "permittivity_that_each_adds": [15.8, 35.4, 7.67, 0.91], "other_optical_frequencies_cm-1": [210, 282], "highest_polar_longitudinal_frequency_cm-1": 363}, "structure": {"cell": {"a": 3.753, "c": 22.289}, "sites": [["Sc", "3a", 0, 0, 0], ["In", "3b", 0, 0, 0.5], ["S", "6c", 0, 0, 0.2691]], "relaxed_in": "r²SCAN", "starting_structure": "a calculated one from the Alexandria database"}, "ground_state": {"method": "r²SCAN", "program": "dft", "energy_above_hull_meV_per_atom": 49, "magnetic_order": "none"}, "notes_on_the_results": {"notes": ["Of the 59.8 that the ions add to the mean permittivity, 35.4 comes from the vibration at 52 cm⁻¹ (kinetic energy 48% S and 46% In), 15.8 from that at 41 cm⁻¹ (49% In, 30% S and 21% Sc) and 7.67 from that at 219 cm⁻¹ (59% Sc and 41% S). The polar vibrations' mean frequency, weighted by what each adds and taken over inverse squares, is 51 cm⁻¹.", "The lowest optical vibration's kinetic energy is 49% In, 30% S and 21% Sc, and the highest one's 74% Sc and 23% S.", "The structure's symmetry forbids piezoelectricity.", "The remaining notes are on the crystal's structure and ground state.", "Another structure of this formula, one built by analogy with a form of TlScS₂, in space group P6_3/mmc, lies 7 meV per atom below the crystal.", "At its size, the gap in r²SCAN is typically 20 to 40% too narrow, by our tests, and can be under half the real one."]}, "run_times": {"this_property": ["r²SCAN DFPT Γ-point phonons, permittivity and Born charges with their ground state (4 atoms, 196 k-points, further k-points of its own for the field's response): 45 s on 4 vCPUs (Intel Xeon).", "r²SCAN DFPT Γ-point phonons with their ground state (4 atoms, 722 k-points): 26 s on 16 vCPUs (Intel Xeon).", "Together these used 9.9 vCPU-minutes."]}}